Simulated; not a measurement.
{"film": "amorphous In–Ga–Zn oxide (In:Ga:Zn = 2:1:2)", "defect": "a proton", "series": "Protons in whole cells of amorphous In–Ga–Zn oxides, from film to film", "method": "Plane-wave PAW DFT in our DFT code, at the one k-point (¼, ¼, ¼) and at the film's own fixed lattice. r²SCAN found the structures, with the middle of a smooth cutoff at 330 eV in the searches and then at 540 eV. HSE06, DD-PBE0 and HISS are single points at those structures, at 510 eV. DD-PBE0 has 1/ε∞ = 0.265 of exact exchange, by the film's calculated ε∞, and HISS is a double range-separated hybrid. An even number of electrons was relaxed without spin, and then tested for a lower magnetic state in r²SCAN, but not in the hybrids. \"HSE06, relaxed\" has each structure converged again in HSE06. The search alone was at the k-point (½, ½, ½). A site is named by the metals about its O in the perfect film. The proton was relaxed from three starts on every O, and from more on the lower ones, with no anneal of the film. The hydride was relaxed in holes throughout the cell, and again about the lowest. A minimum or a hop wasn't kept if its atoms that move over 0.5 Å are 20 or more, and form a chain across the cell, and so join their own images. A glass can relax for good when it's disturbed. So at low or limiting minima the defect was undone and the film relaxed, and any gain of over 0.05 eV was added back there, and at each minimum that is nearer to that film than to the first. That test can miss a gain, so a low site may still owe some of its depth to one. It can also find a gain that a form hadn't taken, which puts that form too high. At −1, H was also searched throughout the cell as a hydroxyl beside two electrons that metals trap, mostly by drawing two metals together as the O between them made way. That search was at (¼, ¼, ¼), and passed over any form whose undoing left the glass itself lower. Each such form has its own correction for images. It had no hops, so how fast it arises is unknown. Hops between those minima were then tried in rounds, the likeliest to carry the flow first, by nudged elastic bands or from guessed saddles, and each saddle was converged and relaxed down both sides. It gets the lesser of their gains, and lies no lower than either. A converged elastic band also joins its own ends, at its top, and a low one that failed to was run longer, with twice the images. A band can step over a narrow saddle or a gain, or pass through a minimum or a hop that spans the cell, and so may join its ends too low. The search paired only minima whose O lie within 3.5 Å in the perfect film, and tried at most two hops between two O. But the film can shift two O together, so a last stage also allowed pairs whose O lie further apart, and any hop that was guessed to be low. It tried those that were likely to lower the way across, in up to six rounds. The long-range barrier is the top of the lowest way that was found from a site to its own periodic image, over the cell's lowest site, without the zero-point energy. The diffusivity D is that of one defect in equilibrium on the whole periodic network, as the mean of three axes. The search aims at the lowest way in any direction, so D is often that of one channel, which repeats from cell to cell. Rates are from harmonic transition-state theory with quantum modes and no thermal expansion, times Skodje and Truhlar's tunnelling factor for a parabolic barrier. A prefactor is one saddle's rate divided by exp(−barrier/kT), so it includes the zero-point energy, which the barrier leaves out. Every method's rate has r²SCAN's prefactor, in which any other mode within 15 cm⁻¹ of zero counts as 15. The modes are the whole cell's, at the search's settings. A site's share of the time includes its vibrations' free energy, and a rate from the lowest site counts only for that site's share. Only the sites and saddles that matter most were converged at 540 eV, and have their own hybrids and modes. The rest keep the search's energies, moved as those moved on average, though a hybrid can reorder them by a few tenths of an eV. A linear fit of ours, of the hybrids' energies to interatomic distances, then picked any further minima of charge +1 that a hybrid might put under the lowest, and up to three of those were converged too. One was passed over if it lay in another relaxed film, or if its own or a neighbour's undoing showed a gain in r²SCAN, or by that fit one of over half its depth in a hybrid. No value is the fit's. It also picked saddles to converge, where their assumed heights made a hybrid's way across seem too low or too high. A step's free energy is never taken as lower than that of either end. Where unconverged minima more than halved D in that way, the weightiest were converged too. A missed hop would make D too low, and a missed deeper site too high. A real film also has rarer and deeper sites than one cell, and other defects that trap, so fewer defects should move more slowly there. A formation energy has the Fermi level at the same method's conduction edge, with the atoms at rest, counts O from ½O₂ and H from ½H₂, and has Kumagai and Oba's correction for a charge's images, as the mean over the cell's converged structures at that charge. The level is the Fermi level at which the lowest forms that were found at the two charges tie, wherever they lie in the cell. It's counted from that edge, so one in the gap is negative. D at the edge is for the Fermi level at the conduction edge, if the proton freely becomes the cell's lowest hydride or, where that was searched, its lowest hydroxyl beside two trapped electrons, which are assumed not to move. It counts H's own three modes in each. A hydride can in fact hop, which may raise it by several decades where the (+1/−1) level is in the gap, while a lower form at −1 would lower it. In, Ga and Zn count as bonded to O within 2.65, 2.35 and 2.5 Å, and to H within 2.45, 2.2 and 2.25. A bond to O is broken or made if it passes that by 0.15 Å on both sides.", "film's_making": "The film is modelled by 7 cubic, periodic and stoichiometric cells of 161 atoms, with no surface and no hydrogen of their own. A learned potential cooled each from a melt, at 10 K/ps from 1,900 to 700 K, at no pressure. 1 more of this film's cells was dropped for beginning to crystallise. r²SCAN relaxed the cells to zero pressure, though a cube keeps a shear stress of about 1 GPa, and aged them: it put a vacancy (neutral, and +2) or a proton at each O, or a hydride beside each metal atom, relaxed, undid that and relaxed again, and kept any form that was over 0.04 eV lower with no O–O or metal–metal bond. A wider search can still find lower ones. A sputtered or ALD film isn't made so, and its structure may differ.", "known_errors": "In six cells of different compositions, r²SCAN's search went on with more starts at every O and about 70% more hops, but within its limits on which minima it pairs. That moved the barrier by at most 0.04 eV (3%), and D at 300 °C by at most 0.4 of a decade. An anneal by a learned potential, of 32 ps at up to 900 K, then led to a deeper site in two, by 0.12 and 0.18 eV (9 and 15% of the barrier, and about a decade in D), or in all six, by up to 0.5, if changes that span the cell count. In 14 cells the lowest site and the two weightiest saddles were converged again in a cell eight times as large, in r²SCAN at the lower cutoff and with no new search. The heights of 27 saddles moved by 0.12 eV (root mean square; 9% of the mean barrier), and by up to 0.3, while 1 didn't converge. None of those cells was of lowered density. Some of a site's depth in a hybrid may be a gain of the film's that r²SCAN lacks. The remaining tests were of single hops in such films. At the full cutoff and with opposite finite differences, 12 hops' r²SCAN prefactors moved by 0.08 of a decade (root mean square; 20%), but the harmonic approximation itself wasn't tested. At the same structures, 31 r²SCAN barriers differed in VASP by 0.05 eV (root mean square; 6%). Against the RPA at the same structures, 36 barriers of defects with H were on average 12% lower in r²SCAN, and 7 to 8% in HSE06 and DD-PBE0, while HISS's scattered by 12%. For 24 of bare vacancies, the root mean square difference was 5% in HSE06 and DD-PBE0, 10% in r²SCAN and 14% in HISS.", "lab_check": "For H⁺ in crystalline In₂O₃, HSE06's diffusivity at 450 °C was 6 times the measured one, within our bar of 30 times, but its activation energy was 44% (0.21 eV) too high, which misses our bar of 25%. In amorphous InGaZnO₄, HSE06's diffusivity (a geometric mean of eight cells) was off from four measured ones by a factor of 12 (from the logarithms' root mean square), within the bar of 30, being about 12 times too low at 100 °C and 19 times too high at 400. Its activation energy was 54% (0.44 eV) over the slope through those four, which misses the bar of 25%, and the other methods' were 46 to 68% over. The search was widened after the first comparison, in which HSE06 had a factor of 14 and 61%. The four are from one study, by way of a later paper's figure, of films rich in H whose ratio we took to be 1:1:1, and don't lie on one line: deuterium's slope up to 200 °C is 0.89 eV, and H's from 300 °C is 1.29. In crystalline ZnO, where we set no bar as measured slopes disagree, HSE06's diffusivity at 300 °C was about 85 times two measured ones, which traps may lower. Models of films' anneals and transistors' drift that were built on like calculations have missed their tests against measurements.", "cell": {"name": "cell 6", "atoms": "In28 Ga14 Zn28 O91", "side_Å": 12.82, "film's_density_g/cm³": 6.03, "defects_per_cm³": "5e+20"}, "search": "411 relaxations and 376 tried hops (16 of them in the last stage) gave 374 minima and 299 saddles that were kept. Of those, 7 sites and 14 tops were converged at 540 eV and kept, which in r²SCAN at 300 °C have 98% of the defect's time and 99% of the resistance. The main ones are given.", "lowest_sites": [{"site": "O 80 (In2Zn)", "hydrogen": [{"nearest_O_Å": 0.989, "next_O_Å": 1.67, "between_those_O_Å": 2.66, "nearest_O's_metals": "Zn at 2.02 Å (4 O), In at 2.18 Å (6 O), In at 2.61 Å (5 O)", "Bader_charge_e": 0.59}], "film's_change": {"furthest_move": "In by 0.90 Å", "move_over_0.5_Å": "1 In", "bonds_broken": "1 In–O", "bonds_made": "2 In–O"}, "over_the_lowest_eV": {"r²SCAN": 0.0, "HSE06": 0.0, "DD-PBE0": 0.0, "HISS": 0.0}, "share_of_the_defect's_time_in_r²SCAN": {"100 °C": "51%", "400 °C": "44%"}, "notes": ["Converging it again in HSE06 moved an atom by 0.6 Å, to another structure, so that has no value."]}, {"site": "O 80 (In2Zn)", "hydrogen": [{"nearest_O_Å": 1.0, "next_O_Å": 1.6, "between_those_O_Å": 2.6, "nearest_O's_metals": "Zn at 2.08 Å (4 O), In at 2.30 Å (5 O), In at 2.33 Å (6 O)", "Bader_charge_e": 0.6}], "film's_change": {"furthest_move": "O by 0.28 Å"}, "over_the_lowest_eV": {"r²SCAN": 0.01, "HSE06": 0.02, "DD-PBE0": 0.03, "HISS": 0.07}, "share_of_the_defect's_time_in_r²SCAN": {"100 °C": "48%", "400 °C": "41%"}}], "lowest_way_across_in_r²SCAN": {"steps": 14, "sites": "O 131 (In2Ga2), O 111 (InGaZn), O 149 (In2Zn), O 115 (In2Zn), O 80 (In2Zn), O 82 (InGaZn), O 131 (In2Ga2)"}, "limiting_steps": [{"step": "the proton moves to another O", "top": "a saddle", "sites": ["InGaZn", "In2Ga2"], "H_moves_Å": 1.78, "film's_change": {"furthest_move": "O by 0.46 Å"}, "hydrogen": [{"nearest_O_Å": 1.163, "next_O_Å": 1.34, "between_those_O_Å": 2.4, "nearest_O's_metals": "Ga at 1.84 Å (4 O), In at 2.28 Å (5 O), In at 2.30 Å (6 O)", "Bader_charge_e": 0.62}], "atoms_within_3.5_Å_of_the_moving_H_xyz": "H 0.00 0.00 0.00; O -0.87 -0.77 -0.03; O 0.42 1.21 0.39; In -1.55 1.12 1.04; Ga 0.81 2.28 -1.08; Ga -1.69 -1.47 -1.52; O -1.01 -0.32 2.58; O 0.62 1.21 -2.52; In -0.83 -2.35 1.65; O 2.99 -0.24 -0.15; Ga 2.74 -1.17 1.41; O 1.43 -2.45 1.74", "imaginary_wavenumber_cm⁻¹": 965, "over_the_lowest_site_eV": {"r²SCAN": 1.31, "HSE06": 1.33, "DD-PBE0": 1.36, "HISS": 1.48}, "prefactor_from_r²SCAN's_lowest_site_THz": {"100 °C": 2200.0, "200 °C": 830.0, "300 °C": 480.0, "400 °C": 330.0}, "share_of_the_network's_resistance_in_r²SCAN": {"100 °C": "91%", "400 °C": "57%"}, "sets_the_barrier_in": ["r²SCAN", "HSE06", "DD-PBE0"]}, {"step": "the proton moves to another O", "top": "a saddle", "sites": ["In2Zn", "In2Zn"], "H_moves_Å": 2.06, "film's_change": {"furthest_move": "O by 0.79 Å", "move_over_0.5_Å": "1 O and 1 In", "bonds_broken": "1 In–O", "bonds_made": "1 In–O and 1 Zn–O"}, "hydrogen": [{"nearest_O_Å": 1.237, "next_O_Å": 1.25, "between_those_O_Å": 2.39, "nearest_O's_metals": "Zn at 1.99 Å (5 O), In at 2.11 Å (5 O), In at 2.23 Å (5 O)", "Bader_charge_e": 0.61}], "atoms_within_3.5_Å_of_the_moving_H_xyz": "H 0.00 0.00 0.00; O -0.68 -0.74 0.72; O 0.47 0.23 -1.13; In -0.08 -1.89 -0.95; Zn -1.03 1.88 -1.25; Zn -2.51 0.02 0.72; O -0.44 2.71 0.44; O -2.59 0.52 -1.24; In 1.12 0.53 -3.15; In -1.19 -2.48 2.03", "imaginary_wavenumber_cm⁻¹": 1299, "over_the_lowest_site_eV": {"r²SCAN": 1.11, "HSE06": 1.18, "DD-PBE0": 1.21, "HISS": 1.37}, "prefactor_from_r²SCAN's_lowest_site_THz": {"100 °C": 1500.0, "200 °C": 320.0, "300 °C": 150.0, "400 °C": 88.0}, "share_of_the_network's_resistance_in_r²SCAN": {"100 °C": "0%", "400 °C": "11%"}}, {"step": "the proton moves to another O", "top": "a saddle", "sites": ["InGaZn", "InGaZn"], "H_moves_Å": 2.09, "film's_change": {"furthest_move": "Zn by 0.69 Å", "move_over_0.5_Å": "1 Zn", "bonds_broken": "1 Zn–O", "bonds_made": "1 Zn–O"}, "hydrogen": [{"nearest_O_Å": 1.253, "next_O_Å": 1.3, "between_those_O_Å": 2.53, "nearest_O's_metals": "Ga at 1.93 Å (4 O), Zn at 2.00 Å (4 O), In at 2.38 Å (6 O)", "Bader_charge_e": 0.61}], "atoms_within_3.5_Å_of_the_moving_H_xyz": "H 0.00 0.00 0.00; O 0.95 -0.39 0.72; O -0.74 0.60 -0.89; Ga -0.72 2.17 0.14; Zn 1.96 -1.28 -0.76; O -1.03 1.46 1.82; Zn -0.02 -0.16 -2.68; Ga 0.93 -1.32 2.41; In 2.43 1.48 0.64; O 0.70 -1.92 -2.09; O 0.96 2.90 0.17; O 2.81 0.50 -1.29; O -2.93 -1.11 1.25; Ga -0.49 -3.19 -1.32", "imaginary_wavenumber_cm⁻¹": 1325, "over_the_lowest_site_eV": {"r²SCAN": 1.45, "HSE06": 1.58, "DD-PBE0": 1.62, "HISS": 1.82}, "prefactor_from_r²SCAN's_lowest_site_THz": {"100 °C": 10000.0, "200 °C": 2000.0, "300 °C": 890.0, "400 °C": 540.0}, "share_of_the_network's_resistance_in_r²SCAN": {"100 °C": "5%", "400 °C": "10%"}}, {"step": "the proton moves to another O", "top": "a saddle", "sites": ["InGaZn", "In2Ga2"], "H_moves_Å": 1.53, "film's_change": {"furthest_move": "Zn by 0.70 Å", "move_over_0.5_Å": "1 Zn", "bonds_broken": "1 Zn–O", "bonds_made": "1 Zn–O"}, "hydrogen": [{"nearest_O_Å": 1.231, "next_O_Å": 1.25, "between_those_O_Å": 2.46, "nearest_O's_metals": "Ga at 1.89 Å (4 O), Zn at 2.19 Å (4 O), In at 2.23 Å (5 O)", "Bader_charge_e": 0.62}], "atoms_within_3.5_Å_of_the_moving_H_xyz": "H 0.00 0.00 0.00; O 0.48 0.75 -0.85; O -0.68 -0.62 0.84; Ga 0.96 2.17 0.29; Ga -1.72 -1.67 -0.24; O 0.72 1.54 2.01; In -1.26 0.88 2.19; In -1.20 0.85 -2.31; Zn 1.56 -0.21 -2.49; O -2.56 -0.49 -1.41; O -0.56 -2.65 -1.25; O 3.00 -0.44 1.18; O -0.16 -0.67 -3.27", "imaginary_wavenumber_cm⁻¹": 932, "over_the_lowest_site_eV": {"r²SCAN": 1.15, "HSE06": 1.25, "DD-PBE0": 1.29, "HISS": 1.49}, "prefactor_from_r²SCAN's_lowest_site_THz": {"100 °C": 950.0, "200 °C": 320.0, "300 °C": 170.0, "400 °C": 110.0}, "share_of_the_network's_resistance_in_r²SCAN": {"100 °C": "1%", "400 °C": "10%"}, "sets_the_barrier_in": ["HISS"]}], "long-range_barrier_eV": {"r²SCAN": 1.31, "HSE06": 1.33, "DD-PBE0": 1.36, "HISS": 1.49}, "its_range_across_methods": {"eV": 0.18, "percent_of_their_mean": 13}, "that_barrier_plus_the_lowest_site's_formation_energy_eV": {"r²SCAN": -0.06, "HSE06": 0.15, "DD-PBE0": 0.52, "HISS": 0.61}, "level_(+1/−1)_between_the_lowest_forms,_with_H⁻_alone_at_−1,_from_the_conduction_edge_eV": {"r²SCAN": 1.21, "HSE06": 1.05, "DD-PBE0": 0.69, "HISS": 0.73}, "that_level_with_the_lower_of_H⁻_and_a_hydroxyl_beside_two_trapped_electrons_eV": {"r²SCAN": 0.71, "HSE06": 0.48, "DD-PBE0": 0.13, "HISS": 0.2}, "methods_agree_on_that_one's_sign": true, "diffusivity": {"100 °C": {"log10_of_D_in_cm²/s": {"r²SCAN": -16.9, "HSE06": -17.2, "DD-PBE0": -17.6, "HISS": -19.8}, "range_in_decades": 2.9, "log10_of_D_at_the_edge": "the same", "proton's_over_deuteron's_in_r²SCAN": 4.7}, "200 °C": {"log10_of_D_in_cm²/s": {"r²SCAN": -13.6, "HSE06": -13.9, "DD-PBE0": -14.2, "HISS": -16.0}, "range_in_decades": 2.4, "log10_of_D_at_the_edge": "the same", "proton's_over_deuteron's_in_r²SCAN": 3.3}, "300 °C": {"log10_of_D_in_cm²/s": {"r²SCAN": -11.4, "HSE06": -11.8, "DD-PBE0": -12.0, "HISS": -13.5}, "range_in_decades": 2.1, "log10_of_D_at_the_edge": "the same", "proton's_over_deuteron's_in_r²SCAN": 2.6}, "400 °C": {"log10_of_D_in_cm²/s": {"r²SCAN": -9.9, "HSE06": -10.3, "DD-PBE0": -10.5, "HISS": -11.8}, "range_in_decades": 1.8, "log10_of_D_at_the_edge": "the same", "proton's_over_deuteron's_in_r²SCAN": 2.3}}, "Arrhenius_fit_of_D": {"activation_energy_eV": {"r²SCAN": 1.16, "HSE06": 1.15, "DD-PBE0": 1.17, "HISS": 1.33}, "log10_of_D0_in_cm²/s": {"r²SCAN": -1.3, "HSE06": -1.7, "DD-PBE0": -1.7, "HISS": -1.8}}, "notes": ["The defect was undone at 40 minima of charge +1, and the film gained under 0.05 eV at each.", "At 1 of these sites and saddles the modes failed, or didn't suit a minimum or a saddle, so the others' stand in."], "run_times": ["rough r²SCAN relaxations of a search, in our DFT code, 41 runs (161 atoms): 50 to 206 s each on 4 vCPUs (AMD EPYC, Intel Xeon).", "rough r²SCAN searches for saddles, from guesses or nudged elastic bands, with their descents, in our DFT code, 120 runs (162 atoms): 485 to 3,758 s each on 4 vCPUs (AMD EPYC, Intel Xeon).", "rough r²SCAN searches for saddles, from guesses or nudged elastic bands, with their descents, in our DFT code, 16 runs (162 atoms): 102 to 391 s each on 8 vCPUs (AMD EPYC, Intel Xeon).", "rough r²SCAN relaxations of a search, in our DFT code, 5 runs (161 atoms): 36 to 161 s each on 8 vCPUs (AMD EPYC, Intel Xeon).", "r²SCAN relaxation and single point, in our DFT code, 7 runs (162 atoms): 11 to 18 s each on one H200.", "single points in HSE06, DD-PBE0, HISS, with the search for lower states, in our DFT code, 15 runs (162 atoms): 38 to 87 s each on one H200.", "HSE06 relaxation and single point, in our DFT code, 7 runs (162 atoms): 22 to 30 s each on one H200.", "the whole cell's rough r²SCAN force constants, by finite differences, in our DFT code, 15 runs (162 atoms): 117 to 137 s each on one H200.", "r²SCAN saddle search and single point, in our DFT code, 8 runs (162 atoms): 14 to 29 s each on one H200.", "HSE06 saddle search and single point, in our DFT code, 8 runs (162 atoms): 27 to 34 s each on one H200.", "the molecule H₂ in each method, in our DFT code (2 atoms): 104 s on one H200.", "r²SCAN saddle search and single point, in our DFT code, 6 runs (162 atoms): 268 to 398 s each on 8 vCPUs (Intel Xeon).", "single points in HSE06, DD-PBE0, HISS, with the search for lower states, in our DFT code, 6 runs (162 atoms): 38 to 52 s each on one H100.", "HSE06 saddle search and single point, in our DFT code, 6 runs (162 atoms): 29 to 39 s each on one H100.", "the whole cell's rough r²SCAN force constants, by finite differences, in our DFT code, 6 runs (162 atoms): 124 to 164 s each on one H100."]}